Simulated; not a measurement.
{"material": "amorphous B₅₀Si₅₀ oxynitride with 10% N", "nominal_atomic_percent": {"B": 18.75, "N": 6.25, "O": 56.25, "Si": 18.75}, "how_its_cells_were_made": "The learned potential PET-MAD-S 1.6 cooled 6 melts of about 96 atoms (starting temperature 3900 to 4500 K) at 110 to 120 K/ps, with its pressure corrected to DFT's, to 45% of their starting temperature, and then to 300 K in a few ps. VASP, in r²SCAN+rVV10 without spin, then relaxed each glass's atoms and volume at 0 K. Springs kept the hot anions from pairing. So fast a quench leaves more disorder than a real glass has, and the composition may really crystallise or unmix.", "caution": "Some of these results are doubtful; see the notes after them.", "cell": "Number 4 of 6. One cell's values scatter about the glass's.", "atoms_in_the_cell": {"B": 18, "N": 6, "O": 54, "Si": 18}, "structure": {"method": "A learned potential's quench, last relaxed in r²SCAN+rVV10 by our DFT code.", "cubic_cell_side_angstrom": 10.711, "positions_angstrom": {"B": [[3.93, 0.28, 2.55], [6.57, 9.31, 9.37], [6.74, 7.14, 9.96], [2.71, 6.47, 2.47], [6.2, 7.44, 4.49], [9.54, 5.69, 6.33], [9.37, 1.56, 5.82], [3.03, 3.64, 0.02], [0.65, 8.15, 3.73], [2.37, 1.5, 1.11], [10.67, 6.25, 2.48], [9.53, 10.37, 1.12], [5.73, 1.23, 1.24], [2.65, 7.94, 0.53], [0.21, 4.08, 4.76], [9.09, 1.83, 8.26], [1.38, 4.61, 3.11], [5.71, 1.23, 6.57]], "N": [[1.4, 5.82, 2.46], [10.27, 7.34, 3.38], [5.76, 1.83, 7.91], [10.09, 4.77, 5.44], [10.49, 1.78, 8.65], [1.1, 3.57, 3.84]], "O": [[1.41, 7.9, 7.05], [8.86, 1.2, 4.62], [2.99, 9.65, 8.19], [2.25, 3.49, 9.63], [5.47, 8.96, 8.65], [9.11, 9.3, 4.72], [6.92, 3.85, 3.93], [4.43, 4.09, 4.93], [1.66, 8.78, 4.0], [9.8, 5.51, 1.79], [6.05, 4.09, 9.44], [4.22, 10.68, 3.84], [5.42, 8.52, 4.73], [5.53, 10.62, 6.24], [3.08, 6.33, 5.68], [7.22, 10.47, 9.13], [9.64, 0.76, 0.33], [10.61, 3.21, 0.4], [3.86, 4.72, 0.1], [0.45, 9.37, 9.03], [5.76, 6.48, 10.61], [6.44, 4.17, 6.68], [3.1, 7.53, 1.74], [1.46, 1.13, 0.15], [9.42, 5.38, 7.68], [4.09, 4.06, 7.78], [8.15, 2.13, 9.2], [6.11, 4.46, 1.43], [9.9, 7.14, 9.63], [2.67, 0.67, 2.15], [1.8, 5.28, 7.69], [5.82, 2.01, 5.44], [3.65, 7.11, 8.16], [6.86, 10.45, 3.86], [7.05, 8.44, 10.3], [1.35, 7.73, 0.19], [6.03, 1.52, 10.65], [5.67, 6.24, 4.84], [10.66, 1.97, 5.92], [8.81, 4.85, 10.22], [9.93, 9.14, 0.68], [7.42, 6.58, 8.92], [7.45, 7.45, 3.91], [6.21, 1.98, 2.26], [8.98, 10.49, 2.36], [2.05, 2.56, 7.26], [1.09, 10.71, 6.93], [8.42, 3.36, 1.77], [3.03, 2.72, 1.04], [8.62, 1.52, 6.98], [3.58, 8.5, 10.43], [4.86, 0.22, 1.52], [3.67, 5.84, 3.19], [9.11, 6.95, 5.91]], "Si": [[2.47, 6.66, 7.13], [5.96, 3.59, 5.21], [8.92, 5.99, 9.07], [5.51, 10.13, 4.66], [0.02, 8.37, 10.22], [6.92, 3.42, 2.36], [3.94, 8.54, 8.87], [0.03, 1.75, 10.38], [5.61, 3.57, 7.96], [5.47, 4.9, 0.02], [8.94, 7.7, 4.49], [8.46, 10.54, 3.87], [1.46, 9.39, 7.76], [4.17, 5.66, 4.7], [2.52, 3.87, 8.07], [0.78, 1.56, 7.24], [6.74, 1.29, 9.22], [9.43, 4.22, 0.85]]}}, "density": {"method": "The volume that VASP's r²SCAN+rVV10 gave after the learned potential's quench.", "known_error": "It was 4% from the measured density (root mean square) in 45 oxide glasses and dense films.", "g_per_cm3": 2.23}, "thermal_conductivity": {"method": "Calculated by the harmonic theory of Allen and Feldman, in r²SCAN+rVV10 without spin, by our plane-wave PAW DFT code. That relaxed the cell's atoms again at its volume, to 0.003 eV/Å, and found its force constants by perturbation theory, at 500 eV and Γ. They were interpolated to 4×4×4 wavevectors, with the long-ranged forces of the Born charges. A mode's diffusivity sums its couplings to the others by the heat flux, and we gave that sum's delta function a Gaussian's standard deviation of 1.8 meV, which is four spacings of the lower half of the modes. The modes have Bose–Einstein statistics, and the structure is frozen at every temperature. Anharmonicity, the long free paths of sound waves, any electrons' heat and a film's interfaces are left out.", "known_error": "It usually reads low, and it failed its check on films. For about 55 bulk oxide glasses at room temperature, it gave a median 0.8 of the measured value, and 0.65 to 1.1 for eight in ten. About a quarter of those were measured as diffusivities, which we multiplied by our own heat capacities. For 19 oxide and nitride films the median was 0.8 too, but that range was 0.5 to 1.6, and it predicted the changes between one laboratory's films no better than assuming none. In–Zn and In–Ga–Zn oxides read 0.45 to 0.75, and no oxide of Hf or Zr could be checked. Other temperatures are nearly unchecked, and the cold values can be much lower still, as Si₃N₄'s was at 100 K.", "at_300_k_w_per_m_k": 0.748, "along_x_y_and_z_at_300_k_w_per_m_k": [0.663, 0.751, 0.829], "by_temperature_w_per_m_k": {"100 K": 0.361, "150 K": 0.501, "200 K": 0.605, "250 K": 0.685, "300 K": 0.748, "400 K": 0.841, "500 K": 0.904, "600 K": 0.948}}, "dielectric_response": {"method": "Perturbation theory in r²SCAN+rVV10 by our DFT code, on a shifted 2×2×2 mesh, with the ions' part from the harmonic modes at Γ. One soft mode can dominate that part in a cell.", "known_error": "These weren't themselves checked against measurements. In 356 oxide cells both constants were a median 2% above those of a method in VASP, whose static constant erred by about 25% against measured oxides. That one was 1.6 to 1.8 times too high for five of nine films with much La or Zr, and only 0.4 to 0.6 of the four highest measured constants, those of Nb₂O₅, SrTa₂O₆, LaLuO₃ and a bismuth borate.", "electronic_dielectric_constant": 2.36, "static_dielectric_constant": 4.09, "mean_born_charges_e": {"B": 2.1, "N": -1.73, "O": -1.61, "Si": 3.32}}, "notes_on_the_results": {"caution": ["In this cell, as last relaxed in r²SCAN+rVV10 by our DFT code, boron has only two neighbours within 2 Å at 3 of 18 sites. The learned potential's fast quench often leaves such atoms, which a real glass needn't have. In r²SCAN+rVV10, cells with them typically have a harmonic mode at 1,800 to 2,100 cm⁻¹, which cells without them lack."]}, "run_times": ["r²SCAN+rVV10 relaxation, perturbation theory with a field and Allen–Feldman sums in our DFT code (96 atoms): 327 s on 16 vCPUs (AMD EPYC)."]}